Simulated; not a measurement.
{"material": "amorphous GeO₂", "defect": "In in place of Ge", "method": "These results are calculated by density functional theory, in the hybrid HSE06 unless a key names another functional. The film is modelled by 6 periodic cells, with no surface, which were chosen from 11 for a low energy and a wide gap. First the learned potential PET-MAD-S 1.6 quenched them from the melt at about 60 K/ps, with springs to keep hot anions from pairing. r²SCAN then aged each by keeping whichever of over 100 local disturbances lowered it, and r²SCAN+rVV10 relaxed it to zero stress. Plain r²SCAN then relaxed its atoms once more. Each site is a random Ge atom of a cell. The film only relaxes about the defect, and isn't melted or annealed with it, so an impurity that was there during growth may be bonded otherwise. Our plane-wave PAW DFT code relaxed each charge at fixed volume and spin, first in r²SCAN (500 eV) from distorted starts and from the neighbouring charges' structures, and then in HSE06 (450 eV) from the best of those, at the k-point (¼, ¼, ¼), with Γ too for the band edges. Spin–orbit coupling and zero-point motion are left out. Charged cells have Kumagai and Oba's correction, and vertical levels that of Gake et al., both in our own code, with the film's dielectric constants from perturbation theory in r²SCAN, at Γ in one to three of its cells.", "known_error": "In our tests, mostly on vacancies, H and main-group guests in oxides and nitrides, a site's thermodynamic level in HSE06 moved by 0.05 eV in VASP at the same structures (root mean square), by 0.2 in a cell four times as large, and by 0.2 with 60% more starts, which moved a mean of six sites by 0.1. Most hardly moved, and a few by 1 eV or more. Those starts moved HSE06's vertical levels by 0.4 eV, and formation energies in both HSE06 and r²SCAN by 0.2, apart from two sites in Si₃N₄. Where we compared them, HSE06's gaps of such cells lay from about 1.5 eV under measured ones (SiO₂ and AlN) to about 1 over (Nb₂O₅), so whether a level near an edge is in a real film's gap isn't settled.", "check_against_measurements": "In HSE06, eleven vertical levels in amorphous oxides were 0.9 eV from measured absorption, photoemission and detrapping energies (root mean square), which misses our bar of 0.6, though an absorption also has the attraction that these leave out. The error in a change was 1.2 eV, against 2.1 for predicting none. HSE06's thermodynamic levels in two silicate glasses failed against redox potentials in melts: under 80% of pairs were in order, and changes were worse than predicting none. A melt compensates each charge and these cells don't, and the errors follow the defect's charge, by about 1 eV for each unit.", "definitions": "A level is the Fermi level at which two relaxed charges are equal in energy, whatever barrier lies between them. A vertical level keeps the atoms of its first charge, and has no attraction between electron and hole. Each method's edges are its own highest filled and lowest empty levels of the same cell with nothing added. They can be tail states, and they and the film's own traps can lie on the miscoordinated atoms that a fast quench leaves. U is the level at which a charge gains an electron less that at which it loses one. It is given only at sites where every carrier is on or beside the defect, and the spin on the In changes in both steps with no bond between anions made or broken, so its mean needn't be the difference of the mean levels. A carrier counts as spread if under about half of it lies in a sphere of 15 atoms' volume. So small a cell can't hold a shallow, hydrogen-like state. A state with no unpaired electron is spin-restricted. Each method has its own state of each charge, which is the lowest that it found, except that one with a spread carrier has to be 0.7 eV lower to count, and one with a carrier trapped elsewhere 0.5 eV. Charges that weren't tried can be lower, as the film itself can trap further carriers. A bond is any contact within 0.45 Å of the covalent radii's sum that no third atom bridges at over 80°. Formation energies have the Fermi level at the method's own valence edge, and exchange atoms with tetragonal In and Ge. They leave out what the glass itself gained, where undoing the defect shows a gain. If the In held all the change, its formal valence would be the charge plus 4. An atom's spin or share is that in its Voronoi cell.", "charges_tried": ["0", "−1", "−2"], "charges_left_out_as_too_large_for_the_cell": ["−3"], "site": "1 of 6", "place_angstrom": [1.94, 11.64, 7.79], "bonds_of_the_Ge_that_was_there_in_r2scan": "O at 1.73, O at 1.74, O at 1.74, O at 1.75 Å", "the_host_cells_atoms_by_number_of_bonds_in_r2scan": {"Ge": {"4": 36}, "O": {"2": 72}}, "structure_before_relaxing_made_from_the_r2scan_host": {"lattice_angstrom": [[11.444, -0.068, -0.373], [-0.068, 12.42, 0.459], [-0.373, 0.459, 12.699]], "positions_angstrom": {"Ge1": [3.76, 1.46, 8.54], "Ge2": [0.64, 10.19, 10.14], "Ge3": [9.76, 11.11, 5.65], "Ge4": [7.08, 12.01, 9.67], "Ge5": [5.91, 4.74, 8.58], "Ge6": [6.96, 0.12, 1.42], "Ge7": [3.32, 8.8, 7.38], "Ge8": [0.88, 7.41, 3.14], "Ge9": [10.49, 8.45, 7.55], "Ge10": [5.76, 1.45, 11.22], "Ge11": [6.03, 5.96, 5.7], "Ge12": [4.54, 4.21, 11.34], "Ge13": [0.27, 11.69, 3.42], "Ge14": [8.16, 3.76, 5.12], "Ge15": [1.44, 3.83, 12.11], "Ge16": [4.86, 7.42, 12.42], "Ge17": [2.68, 9.98, 2.54], "Ge18": [5.54, 9.24, 9.69], "Ge19": [11.09, 4.19, 6.23], "Ge20": [-0.17, 1.21, 6.78], "Ge21": [9.24, 10.26, 10.93], "Ge22": [9.39, 7.96, 2.38], "Ge23": [6.57, 2.08, 7.36], "Ge24": [7.41, 10.18, 3.67], "Ge25": [11.04, 1.77, 0.88], "Ge26": [1.26, 6.89, 6.11], "Ge27": [7.54, 7.35, 8.1], "Ge28": [8.21, 2.91, 2.11], "Ge29": [0.89, 6.27, 0.23], "Ge30": [9.81, 11.58, 0.73], "Ge31": [2.2, 9.34, 12.5], "Ge32": [4.9, 8.51, 4.62], "Ge33": [7.41, 5.89, 1.35], "Ge34": [0.74, 2.91, 9.08], "Ge35": [9.13, 7.42, 12.09], "O36": [2.0, 11.35, 3.38], "O37": [0.73, 11.54, 9.04], "O38": [10.75, 7.72, 3.42], "O39": [8.85, 8.56, 10.79], "O40": [8.56, 11.0, 12.35], "O41": [9.99, 7.98, 0.74], "O42": [-0.13, 2.69, 5.87], "O43": [2.2, 10.05, 10.9], "O44": [10.34, 1.03, 12.32], "O45": [4.0, 8.82, 8.98], "O46": [7.2, 0.84, 10.44], "O47": [-0.19, 7.68, 6.62], "O48": [9.27, 7.39, 8.2], "O49": [3.12, 3.36, 11.92], "O50": [4.82, 2.18, 7.36], "O51": [8.93, 3.19, 3.67], "O52": [0.53, 3.16, 10.78], "O53": [8.59, 9.48, 2.59], "O54": [8.43, 6.52, 2.62], "O55": [9.79, 12.65, 6.44], "O56": [5.65, 8.4, 11.22], "O57": [6.99, 0.42, 7.7], "O58": [0.75, 5.27, 5.72], "O59": [0.22, 4.37, 8.26], "O60": [11.0, 10.74, 1.7], "O61": [6.97, 1.68, 2.2], "O62": [11.59, 8.7, 8.89], "O63": [5.23, 5.09, 7.0], "O64": [6.9, 4.88, 4.66], "O65": [10.4, 6.26, 11.86], "O66": [4.81, 5.71, 12.12], "O67": [1.22, 12.79, 6.71], "O68": [9.61, 2.77, 1.06], "O69": [6.83, 8.86, 8.59], "O70": [6.88, 6.09, 9.13], "O71": [2.57, 7.23, 7.22], "O72": [4.83, 6.77, 4.71], "O73": [4.55, 9.16, 6.2], "O74": [8.69, -0.15, 1.33], "O75": [0.0, 0.98, 2.76], "O76": [1.9, 7.39, 4.55], "O77": [6.58, 8.83, 4.34], "O78": [4.05, 9.3, 3.34], "O79": [2.1, 10.03, 7.13], "O80": [0.99, 2.8, 0.84], "O81": [7.37, 2.39, 5.86], "O82": [7.71, 6.5, 12.42], "O83": [2.35, 2.47, 8.58], "O84": [0.73, 8.37, 12.38], "O85": [6.99, 3.35, 8.51], "O86": [9.37, 4.56, 6.12], "O87": [4.39, 1.25, 10.16], "O88": [9.79, 9.9, 6.9], "O89": [6.29, 11.24, 2.87], "O90": [8.56, 11.1, 9.56], "O91": [7.15, 7.08, 6.42], "O92": [11.1, 10.93, 4.53], "O93": [5.89, 3.14, 11.66], "O94": [1.48, 8.75, 2.23], "O95": [4.52, 4.48, 9.6], "O96": [3.01, 10.24, 0.84], "O97": [10.94, 10.61, 10.99], "O98": [3.29, 8.02, 12.79], "O99": [8.21, 11.12, 4.89], "O100": [0.92, 6.08, 1.99], "O101": [5.96, 0.07, 0.0], "O102": [3.44, 12.25, 8.41], "O103": [5.73, 10.94, 10.03], "O104": [7.15, 4.21, 1.62], "O105": [1.58, 5.57, 12.19], "O106": [-0.32, 1.65, 8.48], "O107": [6.05, 6.98, 1.27], "In108": [1.94, 11.64, 7.79]}}, "gap_in_hse06_ev": 5.41, "gap_in_r2scan_ev": 4.13, "levels": [{"charges": "0/−1", "above_valence_edge_in_hse06_ev": 1.89, "below_conduction_edge_in_hse06_ev": 3.52, "above_valence_edge_in_r2scan_ev": 1.16, "notes_on_hse06": ["Here the spin changes on the atoms beside the In, and hardly on the In itself."]}, {"charges": "−1/−2", "above_valence_edge_in_hse06_ev": 5.99, "below_conduction_edge_in_hse06_ev": -0.58, "above_valence_edge_in_r2scan_ev": 4.89, "notes_on_hse06": ["Here it lies above the conduction edge, so charge −2 is at best metastable."]}], "vertical_levels": [{"from_charge": "0", "to_charge": "−1", "above_valence_edge_in_hse06_ev": 4.01, "below_conduction_edge_in_hse06_ev": 1.4}, {"from_charge": "−1", "to_charge": "0", "above_valence_edge_in_hse06_ev": 0.64, "below_conduction_edge_in_hse06_ev": 4.76}, {"from_charge": "−2", "to_charge": "−1", "above_valence_edge_in_hse06_ev": 4.22, "below_conduction_edge_in_hse06_ev": 1.19}], "states_in_hse06": [{"charge": "0", "unpaired_electrons": 1, "carriers": "on or beside the defect", "lowest_of_the_charges_tried_at_fermi_levels": "below 1.89 eV", "formation_energy_in_r2scan_ev": 3.26, "bonds_of_the_added_In": "O at 1.97, O at 1.98, O at 2.12, O at 2.14 Å", "atoms_with_most_spin": [{"atom": "O102", "spin": 0.59, "from_the_added_atom_angstrom": 2.1, "bonds": "Ge at 1.78, In at 2.14 Å"}, {"atom": "O37", "spin": 0.39, "from_the_added_atom_angstrom": 2.1, "bonds": "Ge at 1.73, In at 2.12 Å"}], "other_minima": [{"uncorrected_energy_over_this_in_hse06_ev": 0.14, "unpaired_electrons": 1}], "unpaired_electrons_tried_in_either_method": [1], "starts": {"HSE06": 4, "r²SCAN": 9}, "largest_force_ev_per_angstrom": 0.019, "relaxed_positions_of_atoms_that_moved_over_0.15_angstrom": {"Ge1": [3.59, 1.38, 8.57], "Ge2": [0.77, 10.33, 9.99], "Ge3": [9.93, 10.98, 5.68], "Ge7": [3.26, 8.49, 7.37], "Ge9": [10.54, 8.27, 7.53], "Ge13": [0.39, 11.77, 3.49], "Ge19": [10.85, 4.13, 6.35], "Ge20": [-0.22, 1.16, 6.97], "Ge21": [9.36, 10.35, 10.87], "Ge23": [6.44, 1.99, 7.31], "Ge24": [7.5, 10.3, 3.72], "Ge26": [1.3, 6.51, 6.21], "Ge32": [5.01, 8.6, 4.71], "O37": [1.07, 11.63, 8.88], "O39": [9.0, 8.65, 10.84], "O40": [8.76, 11.05, 12.34], "O42": [-0.84, 2.57, 6.16], "O44": [10.5, 1.04, 12.44], "O45": [3.92, 8.65, 8.97], "O46": [7.08, 0.73, 10.4], "O47": [-0.14, 7.13, 6.94], "O50": [4.68, 1.95, 7.31], "O55": [10.03, 12.19, 6.9], "O58": [0.73, 4.91, 5.81], "O59": [0.02, 4.29, 8.37], "O60": [10.96, 10.8, 1.9], "O62": [11.57, 8.85, 8.81], "O67": [1.22, 13.3, 6.6], "O71": [2.69, 6.84, 7.23], "O72": [4.97, 6.86, 4.63], "O73": [4.52, 9.05, 6.31], "O76": [1.83, 7.13, 4.67], "O77": [6.65, 9.14, 4.65], "O78": [4.14, 9.39, 3.43], "O79": [1.92, 9.5, 6.91], "O83": [2.33, 2.56, 8.7], "O84": [0.72, 8.45, 12.54], "O85": [6.82, 3.25, 8.47], "O86": [9.2, 4.67, 6.12], "O88": [9.84, 9.44, 6.45], "O92": [11.43, 11.09, 4.73], "O94": [1.47, 8.81, 2.53], "O97": [11.04, 10.78, 10.8], "O99": [8.54, 11.29, 4.71], "O102": [3.21, 12.14, 8.47], "O103": [5.63, 10.87, 9.86], "O106": [-0.28, 1.55, 8.69], "In108": [1.89, 11.47, 6.93]}}, {"charge": "−1", "unpaired_electrons": 0, "lowest_of_the_charges_tried_at_fermi_levels": "above 1.89 eV", "formation_energy_in_r2scan_ev": 4.42, "correction_included_in_hse06_ev": 0.2, "bonds_of_the_added_In": "O at 2.00, O at 2.00, O at 2.01, O at 2.05 Å", "unpaired_electrons_tried_in_either_method": [0], "starts": {"HSE06": 1, "r²SCAN": 8}, "largest_force_ev_per_angstrom": 0.027, "relaxed_positions_of_atoms_that_moved_over_0.15_angstrom": {"Ge2": [0.6, 10.27, 9.98], "Ge7": [3.31, 8.5, 7.36], "Ge9": [10.55, 8.26, 7.54], "Ge19": [10.96, 4.13, 6.29], "Ge20": [-0.22, 1.11, 6.89], "Ge26": [1.34, 6.56, 6.18], "O37": [0.64, 11.47, 8.79], "O38": [10.68, 7.55, 3.52], "O42": [-0.69, 2.59, 6.07], "O45": [4.0, 8.66, 8.97], "O47": [-0.11, 7.2, 6.87], "O55": [9.83, 12.37, 6.73], "O58": [0.8, 4.96, 5.76], "O67": [1.16, 13.1, 6.51], "O71": [2.72, 6.85, 7.22], "O73": [4.59, 8.96, 6.26], "O76": [1.87, 7.17, 4.63], "O79": [2.01, 9.55, 6.98], "O86": [9.31, 4.7, 6.07], "O88": [9.84, 9.51, 6.58], "O94": [1.33, 8.81, 2.5], "O98": [3.28, 8.04, 12.59], "O102": [3.63, 12.29, 8.34], "O106": [-0.26, 1.57, 8.59], "In108": [2.08, 11.52, 7.34]}}, {"charge": "−2", "unpaired_electrons": 1, "carriers": "on or beside the defect", "formation_energy_in_r2scan_ev": 9.32, "correction_included_in_hse06_ev": 0.86, "bonds_of_the_added_In": "O at 2.07, O at 2.08, O at 2.25, O at 2.32 Å", "atoms_with_most_spin": [{"atom": "In108", "spin": 0.59}, {"atom": "O67", "spin": 0.1, "from_the_added_atom_angstrom": 2.1, "bonds": "Ge at 1.73, In at 2.07 Å"}], "unpaired_electrons_tried_in_either_method": [1], "starts": {"HSE06": 1, "r²SCAN": 11}, "largest_force_ev_per_angstrom": 0.028, "relaxed_positions_of_atoms_that_moved_over_0.15_angstrom": {"Ge1": [3.57, 1.46, 8.61], "Ge2": [0.89, 10.26, 9.5], "Ge7": [3.21, 8.38, 7.66], "Ge8": [0.84, 7.28, 3.31], "Ge9": [10.47, 8.31, 7.42], "Ge13": [0.34, 11.71, 3.55], "Ge15": [1.55, 3.88, 12.27], "Ge18": [5.73, 9.05, 9.66], "Ge19": [10.74, 3.97, 6.61], "Ge20": [-0.13, 0.86, 7.22], "Ge21": [9.62, 10.36, 10.71], "Ge22": [9.33, 7.84, 2.5], "Ge23": [6.39, 1.98, 7.31], "Ge24": [7.38, 10.24, 3.83], "Ge25": [11.21, 1.81, 1.04], "Ge26": [1.24, 6.49, 6.26], "Ge27": [7.64, 7.19, 8.03], "Ge30": [9.99, 11.64, 0.7], "Ge31": [2.17, 9.37, 12.26], "Ge32": [4.76, 8.63, 4.74], "Ge34": [0.69, 2.82, 9.34], "Ge35": [9.19, 7.58, 12.14], "O37": [0.49, 11.46, 8.29], "O38": [10.67, 7.51, 3.54], "O39": [9.09, 8.68, 10.82], "O40": [9.01, 11.06, 12.19], "O41": [9.95, 8.04, 0.89], "O42": [-0.89, 2.41, 6.53], "O43": [2.26, 9.95, 10.64], "O44": [10.64, 1.07, 12.47], "O45": [4.42, 8.17, 8.91], "O46": [7.13, 0.68, 10.43], "O47": [0.05, 7.69, 6.59], "O48": [9.36, 7.08, 7.99], "O49": [3.23, 3.46, 12.08], "O50": [4.65, 2.12, 7.37], "O52": [0.58, 3.15, 11.05], "O53": [8.31, 9.2, 2.8], "O54": [8.4, 6.37, 2.59], "O55": [9.78, 12.36, 6.78], "O56": [5.8, 8.46, 11.29], "O58": [0.52, 4.93, 6.08], "O59": [-0.12, 4.22, 8.63], "O60": [10.89, 10.79, 1.93], "O62": [11.26, 8.77, 8.88], "O66": [4.93, 5.75, 12.01], "O67": [1.22, 13.39, 6.69], "O68": [9.75, 2.77, 1.17], "O69": [7.13, 8.71, 8.69], "O70": [6.95, 5.95, 9.03], "O71": [2.57, 6.77, 7.36], "O72": [4.93, 6.89, 4.63], "O73": [3.92, 9.04, 6.19], "O74": [8.69, -0.09, 1.04], "O75": [0.09, 1.01, 2.91], "O76": [1.85, 6.84, 4.65], "O77": [6.32, 9.38, 4.88], "O79": [2.08, 9.61, 8.05], "O80": [1.16, 2.88, 1.06], "O81": [7.13, 2.33, 5.78], "O82": [7.75, 6.65, 12.39], "O83": [2.35, 2.7, 8.82], "O84": [0.71, 8.44, 12.52], "O85": [6.87, 3.25, 8.43], "O86": [9.11, 4.58, 6.25], "O87": [4.34, 1.43, 10.22], "O88": [9.57, 9.49, 6.51], "O92": [11.31, 10.98, 4.72], "O94": [1.33, 8.79, 2.67], "O96": [2.85, 10.12, 0.8], "O97": [11.28, 10.75, 10.55], "O98": [3.3, 8.07, 12.58], "O99": [8.46, 11.28, 4.68], "O102": [3.19, 12.26, 8.73], "O103": [5.76, 10.78, 9.81], "O104": [7.25, 4.15, 1.46], "O106": [-0.17, 1.38, 8.94], "In108": [2.3, 11.64, 6.95]}}]}